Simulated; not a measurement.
{"formula": "La2Ni4AgSn3", "space_group": "P-4m2", "property": "electric field gradients and quadrupole couplings", "method": {"name": "r²SCAN", "program": "our DFT code", "known_error": "In our tests on 74 crystals, 83 quadrupole couplings of various elements lay typically 10% from the measured ones, and within 25% four times in five, though small ones can be far off."}, "notes": ["The gradients are for atoms at rest. Vzz is the tensor's principal value of largest size. A coupling is the size of eQVzz/h, for the isotope's tabulated quadrupole moment Q (Stone, IAEA, INDC(NDS)-0833, 2021). A site's number counts its element's sites in the structure's order.", "Spin–orbit coupling is left out, which can move the gradients at and beside Sn. In our tests it moved some heavy elements' by next to nothing, and Bi's in Bi₂Se₃ by over half."], "caution": "Some of these results are doubtful; see the notes after them.", "structure": {"cell": {"a": 4.456, "c": 10.07}, "sites": [["La", "2g", 0, 0.5, 0.2452], ["Ni", "1a", 0, 0, 0], ["Ni", "1b", 0.5, 0.5, 0], ["Ni", "2g", 0, 0.5, 0.6283], ["Ag", "1c", 0.5, 0.5, 0.5], ["Sn", "1d", 0, 0, 0.5], ["Sn", "2g", 0, 0.5, 0.8765]], "relaxed_in": "r²SCAN", "starting_structure": "a calculated one from the Alexandria database"}, "values": {"sites": {"La": {"Vzz_1e21_V_per_m2": -3.26, "asymmetry": 0.43, "Vzz_axis": "at right angles to c", "isotope": "139La", "quadrupole_coupling_size_MHz": 16.2, "highest_NQR_line_MHz": 3.41}, "Ni1": {"Vzz_1e21_V_per_m2": 0.0}, "Ni2": {"Vzz_1e21_V_per_m2": 0.99, "asymmetry": 0.0, "isotope": "61Ni", "quadrupole_coupling_size_MHz": 3.89, "highest_NQR_line_MHz": 1.94}, "Ni3": {"Vzz_1e21_V_per_m2": 0.85, "asymmetry": 0.74, "isotope": "61Ni", "quadrupole_coupling_size_MHz": 3.33, "highest_NQR_line_MHz": 1.81}, "Ag": {"Vzz_1e21_V_per_m2": 7.31, "asymmetry": 0.0}, "Sn1": {"Vzz_1e21_V_per_m2": -4.1, "asymmetry": 0.0}, "Sn2": {"Vzz_1e21_V_per_m2": 0.61, "asymmetry": 0.53}}}, "ground_state": {"method": "r²SCAN", "program": "our DFT code", "energy_above_hull_meV_per_atom": 51, "magnetic_order": "none"}, "notes_on_the_results": {"notes": ["At Ni1, Vzz is under 0.005 in size, and is counted as zero.", "The gradient at Ni2 and Ni3 is less sure than the known error says. In our repeats of gradients over 0.3 × 10²¹ V/m² that passed our other checks, our DFT code's and VASP's sizes differed by over a quarter at 17 of 48 sites of Ni and 12 of 44 of Ir, against 4% of all others.", "At Ni2, Ni3, Ag, Sn1 and Sn2, a coarser mesh of k-points may change the gradient by up to a quarter, or by 0.04 × 10²¹ V/m² where it is small."]}, "run_times": {"this_property": ["Our DFT code, r²SCAN single point with electric field gradients, 2 runs (10 atoms): 30 s (968 k-points) and 51 s (1,960 k-points) on 16 vCPUs (AMD EPYC)."]}}